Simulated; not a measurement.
{"formula": "Ca2GaAlO5", "space_group": "Ima2", "property": "Seebeck coefficient against doping and temperature", "of": {"carriers": "electrons"}, "method": {"name": "Boltzmann equation at a constant relaxation time, on HSE06's bands with spin–orbit coupling, as our own script fitted them to its levels and r²SCAN's", "program": "The DFT code and BoltzTraP2 26.3.1", "known_error": "In our only tests with gaps over 1 eV in r²SCAN, on three oxides and TiCoSb, whose gaps reach 2.2 eV, it fell short of all 14 measured coefficients, typically by a third."}, "notes": ["BoltzTraP2 interpolated the bands from 207 k-points that symmetry leaves distinct, and misses further points near the edges by about 1 meV.", "Each mass is that of one parabolic band with as many electrons and the same conductivity or Seebeck coefficient.", "The values without an axis are for grains of all orientations side by side.", "While one sign of carrier conducts, the coefficient depends on how the relaxation time changes with energy, and not on its length. The second set of values has scattering in proportion to the density of states, which in doped crystals missed measurements by more, nearly always falling short, and sometimes had the wrong sign.", "The highest power factor is sought among the dopings of 10¹⁷ to 10²¹ per cm³ that give the coefficient the carriers' own sign, and leave the Fermi level within 0.5 eV of the gap.", "Doping only moves the Fermi level in the static crystal's bands, which is crude at 10²¹ per cm³. Phonon drag and polarons are left out, and whether the crystal can be so doped or so heated isn't calculated.", "The remaining notes are on the crystal's structure and ground state.", "The gap in r²SCAN is typically 20 to 30% too narrow, by our tests."], "caution": "Some of these results are doubtful; see the notes after them.", "structure": {"cell": {"a": 14.725, "b": 5.388, "c": 5.236}, "sites": [["Ca", "8c", 0.1056, 0.0222, 0], ["Ga", "4b", 0.25, 0.5685, 0.0443], ["Al", "4a", 0, 0, 0.4926], ["O", "4b", 0.25, 0.6117, 0.4026], ["O", "8c", 0.0095, 0.7475, 0.2435], ["O", "8c", 0.1375, 0.0549, 0.4733]], "relaxed_in": "r²SCAN", "starting_structure": "a calculated one from the Open Quantum Materials Database"}, "values": {"net_doping_per_cm3": [1e+18, 1e+19, 1e+20, 1e+21], "seebeck_coefficient_microvolt_per_K": {"300 K": [-390, -200, -62, null], "600 K": [-480, -285, -115, null], "900 K": [-534, -338, -156, null]}, "seebeck_coefficient_with_scattering_by_density_of_states_microvolt_per_K": {"300 K": [-340, -157, -37, null], "600 K": [-430, -236, -76, null], "900 K": [-481, -285, -108, null]}, "seebeck_coefficient_by_axis_microvolt_per_K": {"a": {"300 K": [-389, -199, -61, null], "600 K": [-478, -283, -112, null], "900 K": [-529, -333, -150, null]}, "b": {"300 K": [-390, -201, -63, null], "600 K": [-482, -286, -117, null], "900 K": [-537, -340, -159, null]}, "c": {"300 K": [-390, -201, -63, null], "600 K": [-482, -287, -117, null], "900 K": [-537, -340, -160, null]}}, "conductivity_over_relaxation_time_1e18_per_ohm_m_s": {"300 K": [0.062, 0.61, 5.7, null], "600 K": [0.059, 0.59, 5.6, null], "900 K": [0.056, 0.56, 5.4, null]}, "conductivity_over_relaxation_time_by_axis_1e18_per_ohm_m_s": {"a": {"300 K": [0.064, 0.63, 5.8, null], "600 K": [0.061, 0.6, 5.6, null], "900 K": [0.057, 0.57, 5.3, null]}, "b": {"300 K": [0.057, 0.57, 5.4, null], "600 K": [0.055, 0.55, 5.3, null], "900 K": [0.053, 0.53, 5.1, null]}, "c": {"300 K": [0.063, 0.63, 5.9, null], "600 K": [0.061, 0.61, 5.8, null], "900 K": [0.059, 0.58, 5.6, null]}}, "fermi_level_above_the_conduction_band_bottom_eV": {"300 K": [-0.05, 0.02, 0.17, null], "600 K": [-0.16, -0.03, 0.15, null], "900 K": [-0.29, -0.1, 0.13, null]}, "conductivity_mass_in_electron_masses": {"300 K": [0.46, 0.46, 0.49, null], "600 K": [0.48, 0.48, 0.51, null], "900 K": [0.5, 0.5, 0.53, null]}, "seebeck_mass_in_electron_masses": {"300 K": [0.45, 0.45, 0.46, null], "600 K": [0.45, 0.45, 0.46, null], "900 K": [0.46, 0.46, 0.47, null]}, "highest_power_factor_over_relaxation_time_1e10_W_per_m_K2_s": {"300 K": 2.7, "600 K": 7.5, "900 K": 13}, "doping_at_that_power_factor_per_cm3": {"300 K": 3e+19, "600 K": 7e+19, "900 K": 1e+20}, "seebeck_coefficient_at_that_power_factor_microvolt_per_K": {"300 K": -130, "600 K": -137, "900 K": -141}, "gap_of_these_bands_eV": 4.48}, "ground_state": {"method": "r²SCAN", "program": "dft", "energy_above_hull_meV_per_atom": 0, "magnetic_order": "none"}, "notes_on_the_results": {"notes": ["The bands are r²SCAN's, corrected by a fit to HSE06's own levels at 41 k-points. Near the edges the fit misses a point that is left out of it by about 1 meV, on average.", "The bands have a gap of 4.48 eV, against a gap of 3.44 eV in r²SCAN with spin–orbit coupling.", "Within 0.3 eV of their bottom, the conduction bands have minima at Γ (one valley).", "A null Seebeck coefficient at one doping is where the Fermi level would lie over 0.5 eV beyond the gap, which wasn't calculated."]}, "run_times": {"this_property": ["r²SCAN+SOC single point with band energies, 5 runs (18 atoms, 72 k-points): from 14 s (bands at 11 k-points) to 82 s (bands at 62 k-points) on 16 vCPUs, summing to 3.3 min.", "Gaussian-process model of a hybrid's correction to the bands, 3 runs: 1 to 2 s each on 4 vCPUs (AMD EPYC), summing to 5 s.", "HSE06+SOC single point with band energies, 3 runs (18 atoms, 32 k-points, light settings): from 1.8 min (bands at 9 k-points) to 3.4 min (bands at 12 k-points) on 16 vCPUs, summing to 7.1 min.", "BoltzTraP2, band interpolation and Boltzmann transport (18 atoms, 14 bands, 207 irreducible k-points): 7 s on 4 vCPUs (AMD EPYC).", "BoltzTraP2, band interpolation and search for valleys (18 atoms, 14 bands, 207 irreducible k-points): 3 s on 4 vCPUs (AMD EPYC).", "Together these used 2.8 vCPU-hours."]}}